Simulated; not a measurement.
{"film": "amorphous In–Ga–Zn oxide (In:Ga:Zn = 2:1:1)", "defect": "an oxygen vacancy", "method": "Plane-wave PAW DFT in VASP 6.6.1, with the potentials In_d, Ga_d_GW, Zn, O and H, at 450 eV, in a periodic amorphous cell of about 72 metal atoms, made self-consistent at the one k-point (¼, ¼, ¼). Each run begins with a rough one in PBEsol, which in a charged cell gives a BRMIX warning, as it starts from neutral atoms. Every run is a single point at a structure that r²SCAN relaxed in our DFT code, in a cell that a learned potential had quenched. A defect's structure is a minimum from a search about one site. It needn't be the lowest there, nor its charge the stable one. The cell has one defect for about 100 O, and a uniform background cancels any charge. Its O are matched to the perfect film's by the least movement, which also names any vacant site, and a distance from the defect is from the nearest of that site and its H. r²SCAN and LAK are meta-GGAs, and HSE06 is a screened hybrid. A shift is a core electron's binding energy, as XPS sees it, less its element's mean in the perfect cell. An initial-state shift has no hole, and is that of the depth of r²SCAN's 1s level, for the metals too. A shift with the hole comes from the cost in total energy of taking an electron from one atom's O 1s, In 3d, Ga 2p or Zn 2p shell and out of the cell, while the valence electrons relax, without spin, and the atoms and the other core electrons are held. That cost less the 1s level's depth is set against its mean over eight O, or two atoms of that metal, drawn at random from the perfect cell, and the difference is added to the initial-state shift. A defect's cell is aligned with the perfect one on the levels of the half of the atoms that lie furthest from the defect. The atoms described are any hydroxyl's O, the nearest metal to any H on metal and, where electrons are trapped, the nearby metal or pair of metals whose spheres gain most s electrons in r²SCAN. Beside an H, those must also match the metals that hold the electrons in our DFT code. If that leaves no O or no metal, the most changed one is added, which is that within 4 Å whose 1s level the defect moves most, up or down. In, Ga and Zn count as bonded to O within 2.65, 2.35 and 2.5 Å, and to H within 2.45, 2.2 and 2.25, and H to O within 1.3.", "film's_making": "The film is modelled by 8 cubic, periodic and stoichiometric cells of 171 atoms, with no surface and no hydrogen of their own. A learned potential cooled each from a melt, at 10 K/ps from 1,900 to 700 K, at no pressure. r²SCAN relaxed the cells to zero pressure, though a cube keeps a shear stress of about 1 GPa, and aged them: it put a vacancy (neutral, and +2) or a proton at each O, or a hydride beside each metal atom, relaxed, undid that and relaxed again, and kept any form that was over 0.04 eV lower with no O–O or metal–metal bond. A wider search can still find lower ones. A sputtered or ALD film isn't made so, and its structure may differ.", "known_errors": "An initial-state shift can have the wrong sign beside a defect: in our first 450 or so defects, r²SCAN's hole added 0.4 to 1.0 eV at a hydroxyl, and took 0.3 to 1.0 eV from a metal with trapped electrons, 0.2 ± 0.1 from a hydride's metal and 0.1 ± 0.2 from an O beside a vacancy. Beside a charged defect that was alone, with no free carriers, the shifts would be roughly 0.2 eV higher for each positive charge and lower for each negative one, which can be 100% of them, and that isn't added. The few drawn atoms leave the zero of the shifts with a hole unsure by about 0.04 eV, or 8% of a shift of 0.5 eV. In five defects' cells, a cutoff of 600 eV or four k-points moved r²SCAN's shifts by at most 0.01 eV, or 2% of their mean size. Between gases, such shifts were within about 5% of those of PySCF with all electrons, though each metal had only two or three gases. No larger cell was tried, and no second code has repeated a film.", "lab_check": "Against hydroxyls' measured O 1s shifts in eight crystalline hydroxides and oxyhydroxides, r²SCAN's were 14% (0.16 eV) off on average, mostly too small, which passes our bar of 25%. LAK's and HSE06's were 12% off. In amorphous InGaZnO₄, ZnGa₂O₄ and ZnAl₂O₄, seven separations of O 1s from a metal's line, less the same in that metal's own oxide, were 92% (0.23 eV) off in r²SCAN, which misses that bar, though the sources themselves scatter by 0.1 to 0.3 eV. The shifts of metal–metal bonds in GaSe and InSe had the right sign and were 33% too small, but are too few for a test. No shift at a vacancy or a hydride was checked.", "series": "XPS shifts: oxygen vacancies in amorphous In–Ga–Zn oxide (In:Ga:Zn = 2:1:1)", "cell": {"name": "cell 2, site 107", "atoms_with_no_defect": "In36 Ga18 Zn18 O99", "side_Å": 13.01, "film's_density_g/cm³": 6.1}, "charge": "+2", "metals_about_the_vacant_site_in_the_perfect_film": "In3Zn", "atoms_within_4_Å_of_the_defect_or_described_below,_by_their_numbers_in_this_cell,_xyz_in_Å": "the vacant site: 0.00 0.00 0.00; In 31: -0.28 -1.96 1.00; In 5: 1.78 0.85 1.02; O 118: -1.87 -0.59 1.40; In 6: -2.27 0.81 -0.22; O 92: 0.89 -0.73 2.24; O 125: 2.42 -0.23 -1.22; O 98: 0.11 1.95 1.91; O 100: 0.45 -2.50 -1.07; O 167: 1.50 2.34 -0.41; Zn 57: 1.02 -1.28 -2.36; O 148: -1.82 0.22 -2.23; O 82: -1.87 2.83 -0.36; O 106: 0.81 0.23 -3.51; In 10: 0.10 3.57 0.60; O 155: 1.41 -3.15 1.40; Ga 53: -0.79 1.13 -3.48; O 91: -1.65 -3.39 0.49; O 90: 3.50 -0.88 1.22; O 136: -3.77 -0.65 -0.66; Ga 44: 2.46 -1.89 2.41", "about_this_form": ["The film doesn't go back once this defect is undone, so its changes include a lasting rearrangement."], "atoms": [{"line": "O 1s of atom 100", "is": "the most changed O within 4 Å", "neighbours_(and_how_many_O_each_metal_has)": "Zn at 1.87 Å (4 O), In at 2.16 Å (6 O), In at 2.25 Å (5 O), In at 2.26 Å (5 O)", "from_the_defect_Å": 2.75, "in_the_perfect_film": "Zn at 1.92 Å (4 O), In at 2.12 Å (5 O), In at 2.14 Å (6 O), In at 2.56 Å (6 O)", "moved_from_there_Å": 0.27, "initial-state_shift_in_r²SCAN_eV": 0.79, "of_which_the_change_from_the_perfect_film_eV": 0.85, "shift_with_the_hole_eV": {"r²SCAN": 0.6, "LAK": 0.61, "HSE06": 0.63}}, {"line": "In 3d of atom 31", "is": "the most changed metal within 4 Å", "neighbours": "O at 2.05, 2.10, 2.10, 2.14 and 2.26 Å; nearest metal In at 3.07 Å", "from_the_defect_Å": 2.22, "in_the_perfect_film": "O at 2.05, 2.11, 2.12, 2.16, 2.17 and 2.56 Å; nearest metal In at 3.05 Å", "moved_from_there_Å": 0.14, "initial-state_shift_in_r²SCAN_eV": 0.53, "of_which_the_change_from_the_perfect_film_eV": 0.57, "shift_with_the_hole_eV": {"r²SCAN": 0.45, "LAK": 0.44, "HSE06": 0.51}}], "other_atoms_within_4_Å": {"columns": "the atom (and its neighbours), its distance from the defect in Å, its initial-state shift in r²SCAN, and the change in that from the perfect film, in eV", "rows": ["In 5 (6 O) 2.22 0.21 0.49", "O 118 (In4) 2.41 0.67 0.80", "In 6 (5 O, was 6 O) 2.42 0.59 0.45", "O 92 (In3Ga) 2.52 0.54 0.19", "O 125 (In3Zn, was In2GaZn) 2.71 0.03 -0.35", "O 98 (In2Zn) 2.73 -0.74 -0.02", "O 167 (In2Ga) 2.81 -0.03 0.15", "Zn 57 (4 O) 2.87 0.36 0.47", "O 148 (InGa2) 2.89 0.43 0.54", "O 82 (In3Ga) 3.41 0.50 0.28", "O 106 (InGaZn) 3.61 -0.19 0.19", "In 10 (6 O, was 7 O) 3.62 -0.47 -0.24", "O 155 (In2GaZn) 3.72 0.69 0.09", "Ga 53 (4 O) 3.75 -0.24 0.15", "O 91 (In3) 3.80 -0.02 0.31", "O 90 (In3Ga) 3.81 0.41 -0.09", "O 136 (In3Ga) 3.88 -0.02 0.20", "Ga 44 (5 O) 3.93 0.19 -0.03"]}, "initial-state_shifts_in_r²SCAN_of_the_cell's_98_O": {"mean_change_from_the_perfect_film_of_the_13_within_4_Å_eV": 0.24, "greatest_eV": {"here": 1.15, "at_the_same_sites_in_the_perfect_film": 1.22}, "number_over_+0.8_eV": {"here": 2, "at_the_same_sites_in_the_perfect_film": 1}}, "rough_addition_to_the_shifts_beside_the_defect_if_it_were_alone,_with_no_background_or_free_carriers,_as_a_point_charge_in_the_film's_calculated_static_permittivity_eV": 0.37, "mean_seconds_for_one_hole_on_16_vCPUs,_with_the_last_two_starting_from_r²SCAN's_orbitals": {"the start in PBEsol": 366, "r²SCAN": 756, "LAK": 1092, "HSE06": 3701}, "run_times": ["r²SCAN ground state, with core levels and field gradients, in VASP, 2 runs (170 to 171 atoms): 487 to 665 s each on 16 vCPUs (AMD EPYC).", "single points with a core hole in r²SCAN, then LAK, then HSE06, in VASP, 2 runs (170 atoms): 4,306 to 7,530 s each on 16 vCPUs (Intel Xeon).", "LAK ground state, with core levels and field gradients, in VASP (170 atoms): 728 s on 16 vCPUs (Intel Xeon).", "HSE06 ground state, with core levels and field gradients, in VASP (170 atoms): 3,341 s on 16 vCPUs (AMD EPYC)."]}